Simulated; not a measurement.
{"series": "Loss of NMe2 from Bi(NMe2)Z2 as a radical, in the gas", "what_changes": "the ligand Z, which stays", "about": "These values are gathered from the members' own records, and the series may have further members that aren't given here. A pair of members is compared in the methods that have both. The methods disagree on it if two put it in opposite orders, each by more than any stated margin, and it's otherwise too close to tell if one is within that margin. Signs are counted likewise. A percentage is null where the mean size is within the margin. Agreement between methods doesn't show that they're right.", "quantities": [{"quantity": "the reaction's enthalpy at 298 K, in kJ/mol", "methods_and_checks": ["Single points, in Gaussian bases, on PBE0-D3(BJ) structures, with shared vibrational and spin–orbit terms. CCSD(T) is in a triple-zeta basis, with MP2's correction to quadruple zeta. A member may never have been made. The check that follows covers only the members that are marked as within it. On 36 measured main-group bond enthalpies (nearly all to H, halogens or alkyls, and none of them to Ga or In), ωB97M-V is off by a mean of 10 kJ/mol (3.1%), and passes the marks that were set beforehand."], "members": [{"member": "BiH2(NMe2) (Z = H)", "ωB97M-V": 160.0, "PBE0-D3(BJ)": 155.9, "r²SCAN-D4": 144.5, "ωB97M(2)": 172.0, "CCSD(T)": 170.5}, {"member": "BiMe2(NMe2) (Z = Me)", "ωB97M-V": 177.2, "PBE0-D3(BJ)": 171.2, "r²SCAN-D4": 160.6, "ωB97M(2)": 189.0, "CCSD(T)": 187.3}, {"member": "BiCl2(NMe2) (Z = Cl)", "ωB97M-V": 181.6, "PBE0-D3(BJ)": 178.5, "r²SCAN-D4": 169.9, "ωB97M(2)": 196.8, "CCSD(T)": 195.4}, {"member": "Bi(NMe2)3 (Z = NMe2, dimethylamido)", "ωB97M-V": 186.3, "PBE0-D3(BJ)": 179.0, "r²SCAN-D4": 167.9, "ωB97M(2)": 197.2, "CCSD(T)": 196.6}], "agreement": {"margin": 4.0, "all methods": {"on_each_member's_sign": {"agree": 4, "disagree": 0}, "on_each_pair's_order": {"agree": 5, "disagree": 0, "too_close_to_tell": 1}}, "PBE0-D3(BJ) against ωB97M-V": {"on_each_member's_sign": {"agree": 4, "disagree": 0}, "on_each_pair's_order": {"agree": 5, "disagree": 0, "too_close_to_tell": 1}, "mean_difference": -5.12, "mean_absolute_difference_as_percent_of_the_mean_size": 2.9, "mean_absolute_difference_in_changes_between_members_as_percent_of_their_mean_size": 17.4}, "r²SCAN-D4 against ωB97M-V": {"on_each_member's_sign": {"agree": 4, "disagree": 0}, "on_each_pair's_order": {"agree": 5, "disagree": 0, "too_close_to_tell": 1}, "mean_difference": -15.5, "mean_absolute_difference_as_percent_of_the_mean_size": 8.8, "mean_absolute_difference_in_changes_between_members_as_percent_of_their_mean_size": 25.5}, "ωB97M(2) against ωB97M-V": {"on_each_member's_sign": {"agree": 4, "disagree": 0}, "on_each_pair's_order": {"agree": 5, "disagree": 0, "too_close_to_tell": 1}, "mean_difference": 12.5, "mean_absolute_difference_as_percent_of_the_mean_size": 7.1, "mean_absolute_difference_in_changes_between_members_as_percent_of_their_mean_size": 15.7}, "CCSD(T) against ωB97M-V": {"on_each_member's_sign": {"agree": 4, "disagree": 0}, "on_each_pair's_order": {"agree": 5, "disagree": 0, "too_close_to_tell": 1}, "mean_difference": 11.2, "mean_absolute_difference_as_percent_of_the_mean_size": 6.3, "mean_absolute_difference_in_changes_between_members_as_percent_of_their_mean_size": 13.6}}}, {"quantity": "the length of the bond that breaks, in Å", "methods_and_checks": ["Relaxed in PBE0-D3(BJ), in the DFT code. On 33 measured gas-phase bond lengths, PBE0-D3(BJ) is off by a mean of 0.009 Å (0.5%), and passes the marks that were set beforehand."], "members": [{"member": "BiH2(NMe2) (Z = H)", "PBE0-D3(BJ)": 2.143}, {"member": "BiMe2(NMe2) (Z = Me)", "PBE0-D3(BJ)": 2.153}, {"member": "BiCl2(NMe2) (Z = Cl)", "PBE0-D3(BJ)": 2.101}, {"member": "Bi(NMe2)3 (Z = NMe2, dimethylamido)", "PBE0-D3(BJ)": 2.137}]}]}